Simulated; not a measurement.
{"formula": "Er5CoSb2", "space_group": "Pnma", "property": "magnetic ground state among collinear orders", "method": {"name": "r²SCAN+rVV10", "program": "our DFT code", "known_error": "On metals of V to Ni other than oxides and halides in our tests, it told rightly whether a magnet has a net moment or is an antiferromagnet in 82 of 96, made strong magnets' net moments 14% too large on average, and gave moments to 13 of 22 that have no magnetic order. Its competing phases and elements may have used any of our builds. Put on one zero, their energies agreed within 0.13 meV per atom in nine of ten, but about one magnetic run in fifty ended in another state."}, "notes": ["The moments are spins alone, and a site's is that within a sphere whose radius is about 0.4 of its atom's shortest bond.", "The polarisation is averaged over about 0.1 eV.", "Moments that are too large can reverse the polarisation's sign, as they do in iron.", "Er is calculated as trivalent, with its 4f electrons held in the core, so their moment and levels are left out. Its PAW file is pslibrary's, regenerated with an added f projector that was set by agreement with VASP.", "In our tests, without rVV10, r²SCAN made most magnetic metals' net moments too large, a few by over half. A weak moment can be several times too large, and even a large one may not be real."], "caution": "Some of these results are doubtful; see the notes after them.", "structure": {"cell": {"a": 11.968, "b": 8.624, "c": 7.75}, "sites": [["Er", "4c", 0.002, 0.25, 0.0495], ["Er", "4c", 0.1924, 0.25, 0.6244], ["Er", "4c", 0.2966, 0.25, 0.1564], ["Er", "8d", 0.0653, 0.5359, 0.3234], ["Co", "4c", 0.0097, 0.25, 0.4342], ["Sb", "8d", 0.1726, 0.0079, 0.932]], "relaxed_in": "r²SCAN+rVV10", "starting_structure": "a calculated one from the Materials Project"}, "values": {"magnetic_order_without_4f_moments": "ferromagnetic", "kind_of_order_is_decided_in_this_method": false, "net_moment_without_4f_moments_μB_per_formula_unit": 0.31, "magnetisation_without_4f_moments_T": 0.018, "site_moments_without_4f_moments_μB": {"Co": 0.48}, "spin_polarisation_at_fermi_level_percent_without_4f_moments": 27, "list_of_orders": [{"order": "parallel spins", "energy_meV_per_magnetic_atom": 0}, {"order": "spins opposed in none of the Co–Co pairs at 4.44 Å and all at 6.63 Å", "energy_meV_per_magnetic_atom": 3.8}, {"order": "spins opposed in none of the Co–Co pairs at 4.44 Å and half at 6.63 Å", "energy_meV_per_magnetic_atom": 4.3}, {"order": "spins opposed in half of the Co–Co pairs at 4.44 Å and half at 6.63 Å", "energy_meV_per_magnetic_atom": 5.7}, {"order": "spins opposed in all of the Co–Co pairs at 4.44 Å and half at 6.63 Å (0.3 μB on Co)", "energy_meV_per_magnetic_atom": 7.3}]}, "ground_state": {"method": "r²SCAN+rVV10", "program": "our DFT code", "energy_above_hull_meV_per_atom": 0}, "notes_on_the_results": {"notes": ["By their coarse meshes of k-points, the list's energies can be several meV off.", "The magnetic order is undecided, since the lowest states are too close to rank with confidence. One of them has opposed spins and no net moment, and the values are for another. DFT often gives a metal weak moments, outside its 4f shells, that the real one lacks, so this one's may not be real. In the real crystal, ordered 4f spins can induce such weak moments, and set their order.", "This is the lowest state found from ten collinear starts. The list's distances and energies, per Co, are from rougher runs with fewer k-points, on the structure relaxed from parallel spins. With the full k-points, and relaxed only where that promised a gain, the best other state lies 3.1 meV per Co higher. The list leaves out further states, from +6.3 up.", "Its bands and formation energy have no values with spin–orbit coupling, since VASP, which has to add it for this crystal, doesn't find our DFT code's moments in r²SCAN."]}}